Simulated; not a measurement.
{"formula": "Si", "space_group": "Ia-3", "property": "surface energy and work function", "of": {"face": "(2 1 1)", "termination": "half a plane of Si, with Si at 0.26 Å beneath it as cut"}, "method": {"name": "r²SCAN on a slab", "program": "dft", "known_error": "In our r²SCAN tests, work functions were 0.2 eV too low on average and up to 0.7 (37 faces of 16 crystals), and five elements' mean surface energies within 21% of measurement; compounds' are untested."}, "notes": ["The surface stress is rough: in our test on one face of a metal, it went from 0.8 to 1.9 N/m with the mesh and the thickness.", "The cut leaves half of one plane on each side, and a face that ends in a whole plane can have very different values.", "The cut breaks 18.5 Si–Si (2.32 to 2.39 Å) bonds per nm², for the two new faces together.", "The slab is bare and stoichiometric. A learned potential (PET-OMat) chose its cut and starting positions, from which r²SCAN relaxed it. A reconstruction may have been missed, and no other thickness was tried."], "caution": "Some of these results are doubtful; see the notes after them.", "values": {"surface_energy_J_per_m2": 1.13, "work_function_eV": null, "tensile_surface_stress_averaged_over_directions_N_per_m": 1.5, "outer_atoms_move_out_from_slab_middle_A": {"Si": -1.09}}, "measured": ["Measured on Si (Fd-3m): surface energy 1.23 J/m² ({111} implied).", "Measured on Si (Fd-3m): surface energy 1.24 J/m².", "Measured on Si (Fd-3m): surface energy 1.24 J/m² (single crystal, solid-vapour)."], "structure": {"cell": {"a": 6.647}, "sites": [["Si", "16c", 0.1007, 0.1007, 0.1007]], "relaxed_in": "r²SCAN", "starting_structure": "a calculated one from the Materials Project", "slab": {"atoms": 32, "thickness_A": 10.9, "surface_cell": {"a": 5.76, "b": 9.4, "gamma": 90.0}}}, "ground_state": {"method": "r²SCAN", "program": "dft", "energy_above_hull_meV_per_atom": 186, "magnetic_order": "none"}, "notes_on_the_results": {"notes": ["The crystal has next to no gap, but the slab has one of 0.22 eV, and its Fermi level is taken at the middle of that. So its levels are unreliable, and aren't given as values.", "Relaxing forms new Si–Si bonds of 2.35 Å in place of severed ones.", "It moves Si atoms by up to 2.1 Å, so the values are of a face that has rearranged, and may no longer end as it was cut.", "Another cut of this face gives 1.21 J/m².", "The remaining notes are on the crystal's structure and ground state.", "Another structure of this formula, a measured one (COD 4104917) in space group Fd-3m, lies 186 meV per atom below the crystal.", "The ground state's bands, in r²SCAN, touch or overlap only slightly, and that functional can close a real gap."]}, "run_times": {"this_property": ["The learned potential PET-OMat, first guess at the structure, which DFT may not use (8 atoms): 8 s on 4 vCPUs (AMD EPYC).", "The learned potential PET-OMat, screening and relaxations of candidate slabs, 3 runs (at most 112 atoms): from 61 s (1 face) to 3.4 min (8 faces) on 16 vCPUs, summing to 5.8 min.", "r²SCAN relaxation in a fixed cell, 5 runs (cell with vacuum): from 21 s (24 atoms, 49 k-points, 6 steps) to 32 s (24 atoms, 49 k-points, 12 steps) on 16 vCPUs (AMD EPYC), summing to 2.2 min.", "r²SCAN single point, 5 runs (cell with vacuum): from 16 s (24 atoms, 100 k-points) to 30 s (32 atoms, 60 k-points) on 16 vCPUs (AMD EPYC), summing to 2.0 min.", "r²SCAN single point, 3 runs (8 atoms): from 33 s (1,400 k-points) to 40 s (1,440 k-points) on 4 vCPUs (AMD EPYC), summing to 1.8 min.", "r²SCAN single point with band energies (32 atoms, 60 k-points, bands at 22 k-points, cell with vacuum): 48 s on 16 vCPUs (AMD EPYC).", "Together these used 3.0 vCPU-hours.", "These runs were for 5 cuts of its faces together."]}}